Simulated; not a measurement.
{"formula": "Sc7InS5", "space_group": "Cmcm", "property": "electric field gradients and quadrupole couplings", "method": {"name": "r²SCAN", "program": "dft", "known_error": "In our tests on 74 crystals, 83 quadrupole couplings of various elements lay typically 10% from the measured ones, and within 25% four times in five, though small ones can be far off."}, "notes": ["The gradients are for atoms at rest. Vzz is the tensor's principal value of largest size. A coupling is the size of eQVzz/h, for the isotope's tabulated quadrupole moment Q (Stone, IAEA, INDC(NDS)-0833, 2021). A site's number counts its element's sites in the structure's order.", "Spin–orbit coupling is left out, which can move the gradients at and beside In. In our tests it moved some heavy elements' by next to nothing, and Bi's in Bi₂Se₃ by over half."], "caution": "Some of these results are doubtful; see the notes after them.", "values": {"sites": {"Sc1": {"Vzz_1e21_V_per_m2": 1.85, "asymmetry": 0.84, "isotope": "45Sc", "quadrupole_coupling_size_MHz": 9.83, "highest_NQR_line_MHz": 1.95}, "Sc2": {"Vzz_1e21_V_per_m2": 0.86, "asymmetry": 0.59, "isotope": "45Sc", "quadrupole_coupling_size_MHz": 4.6, "highest_NQR_line_MHz": 0.95}, "Sc3": {"Vzz_1e21_V_per_m2": -1.29, "asymmetry": 0.19, "isotope": "45Sc", "quadrupole_coupling_size_MHz": 6.88, "highest_NQR_line_MHz": 1.47}, "Sc4": {"Vzz_1e21_V_per_m2": -1.24, "asymmetry": 0.08, "isotope": "45Sc", "quadrupole_coupling_size_MHz": 6.62, "highest_NQR_line_MHz": 1.42}, "In": {"Vzz_1e21_V_per_m2": 8.25, "asymmetry": 0.04, "Vzz_axis": "along a", "isotope": "115In", "quadrupole_coupling_size_MHz": 154, "highest_NQR_line_MHz": 25.7}, "S1": {"Vzz_1e21_V_per_m2": 0.59, "asymmetry": 0.66, "isotope": "33S", "quadrupole_coupling_size_MHz": 0.996, "highest_NQR_line_MHz": 0.533}, "S2": {"Vzz_1e21_V_per_m2": -0.94, "asymmetry": 0.01, "isotope": "33S", "quadrupole_coupling_size_MHz": 1.58, "highest_NQR_line_MHz": 0.788}, "S3": {"Vzz_1e21_V_per_m2": -0.63, "asymmetry": 0.62, "isotope": "33S", "quadrupole_coupling_size_MHz": 1.06, "highest_NQR_line_MHz": 0.563}}}, "structure": {"cell": {"a": 3.684, "b": 12.287, "c": 22.036}, "sites": [["Sc", "4c", 0, 0.4935, 0.25], ["Sc", "8f", 0, 0.092, 0.6105], ["Sc", "8f", 0, 0.1755, 0.1722], ["Sc", "8f", 0, 0.3617, 0.5351], ["In", "4c", 0, 0.8062, 0.25], ["S", "4a", 0, 0, 0], ["S", "8f", 0, 0.2742, 0.0711], ["S", "8f", 0, 0.4547, 0.639]], "relaxed_in": "r²SCAN", "starting_structure": "a guess, made by putting other elements into another crystal's structure, and relaxing or resizing it with learned potentials"}, "ground_state": {"method": "r²SCAN", "program": "dft", "energy_above_hull_meV_per_atom": 6, "magnetic_order": "none"}, "notes_on_the_results": {"notes": ["By Löwdin's projections, In's p orbital along the axis of Vzz holds 0.83 electrons, and the two across it 1.05 each on average. These counts move charge from anions to cations, so they compare only between sites with like neighbours, and to about 0.03 electron. In our tests such counts followed large changes of a gradient, but not always those of about 10%.", "At Sc1, Sc2, Sc3, Sc4, S1, S2 and S3, a coarser mesh of k-points may change the gradient by up to a quarter, or by 0.04 × 10²¹ V/m² where it is small.", "Where the asymmetry is near 1, Vzz's sign and axis say little."]}, "run_times": {"this_property": ["r²SCAN single point with electric field gradients, 2 runs (26 atoms): 21 s (160 k-points) and 32 s (300 k-points) on 16 vCPUs (AMD EPYC).", "r²SCAN single point (26 atoms, 216 k-points): 36 s on 16 vCPUs (AMD EPYC).", "Together these used 24 vCPU-minutes."]}}